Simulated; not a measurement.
{"formula": "HgCr2Se4", "space_group": "Fd-3m", "property": "the elastic constants, and the bulk, shear and Young's moduli, in a hybrid", "method": {"name": "small strains in a hybrid, starting from the crystal as relaxed in PBE0", "program": "dft", "run_in": "PBE0", "as_run": ["The DFT code strained the relaxed crystal in PBE0. Its stresses aren't corrected for its coarse k-mesh, since r²SCAN may not hold this insulator's state."], "in_general": "The crystal is strained slightly along each independent direction, in the hybrid that relaxed it and its own magnetic order. Each cell's atoms are relaxed on a coarse k-mesh, and r²SCAN's change of stress on a fine one corrects for that, except in a magnetic or correlated insulator, or where a strain nearly closes r²SCAN's gap. The moduli are Hill's means at 0 K. The DFT code relaxes the crystal and each strained cell's atoms, and gives the stresses. Our own scripts combine them and fit the constants."}, "notes": ["The DFT code strained the relaxed crystal in PBE0. Its stresses aren't corrected for its coarse k-mesh, since r²SCAN may not hold this insulator's state."], "values": {"bulk_modulus_in_GPa": 73, "shear_modulus_in_GPa": 30, "Young's_modulus_in_GPa": 79}, "structure": {"origin_choice": 2, "cell": {"a": 10.82}, "sites": [["Hg", "8a", 0.125, 0.125, 0.125], ["Cr", "16d", 0.5, 0.5, 0.5], ["Se", "32e", 0.2654, 0.2654, 0.2654]], "relaxed_in": "PBE0", "starting_structure": "a calculated one from the Materials Project"}, "notes_on_the_results": {"notes": ["Elastic constants in GPa (atoms relaxed under strains of about 1%): C₁₁ = 100, C₁₂ = 59.6, C₄₄ = 38.9.", "A polycrystal, by Hill's mean: bulk modulus 73.2 GPa, shear modulus 30.0 GPa, Young's modulus 79.3 GPa, Poisson's ratio 0.32."]}, "run_times": {"this_calculation": ["PBE0 relaxation in a fixed cell for the elastic constants, 3 runs (14 atoms, 4×4×4 k-mesh, spin-polarised): from 39 s (1 step) to 3.8 min (3 steps) on 32 vCPUs, summing to 6.9 min."]}}